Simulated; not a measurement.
{"formula": "YS", "space_group": "Fm-3m", "property": "relaxed structure and ground state", "method": {"name": "LDA", "program": "dft", "in_general": "The crystal is relaxed with density functional theory in a plane-wave PAW code, using LDA, the local density approximation, with spin. DFT starts from a learned potential's guess (PET-MAD or PET-OMat) where that lies near the starting structure, and from the starting structure too where the guess goes far. A few collinear magnetic orders are tried wherever a moment survives, and the relaxation keeps the starting symmetry unless such an order lowers it. All this is at 0 K, for perfectly ordered crystals, without zero-point energy, spin–orbit coupling, a Hubbard U or long-range dispersion forces.", "caveats": ["Its PAW files were made for PBE, and in tests two programs' LDA formation energies typically differed by 0.01 eV per atom, and by 0.02 in oxides."]}, "values": {"volume_Å3_per_atom": 19.87, "density_g_per_cm3": 5.05, "formation_energy_eV_per_atom": -2.233, "band_gap_eV": 0.0, "magnetic_order": "none"}, "structure": {"cell": {"a": 5.417}, "sites": [["Y", "4a", 0, 0, 0], ["S", "4b", 0.5, 0.5, 0.5]], "relaxed_in": "LDA", "starting_structure": "a measured one from the Crystallography Open Database", "before_relaxation": {"space_group": "Fm-3m", "cell": {"a": 5.487}, "sites": [["Y", "4a", 0, 0, 0], ["S", "4b", 0.5, 0.5, 0.5]]}}, "measured": ["Measured at an unlisted temperature: a = 5.487 Å (High Temperature Science 2, 398, 1970; COD 1539528). The relaxed volume is 3.8% smaller."], "notes_on_the_results": {"notes": ["Relaxed YS: space group Fm-3m, 2 atoms in the primitive cell, 19.87 Å³ per atom, 5.05 g/cm³", "Neighbours: Y has 6 S at 2.71 Å [YS₆ octahedron]. S has 6 Y at 2.71 Å. The shortest Y–Y distance is 3.83 Å.", "Formation energy: −2.233 eV per atom, from hcp Y (space group P6_3/mmc) and orthorhombic S₈ (space group Fddd).", "Magnetism: no moments. No lower state came from starting with parallel spins.", "Band gap (LDA): none, so it is a metal. The density of states at the Fermi level, averaged over about 0.1 eV, is 0.43 per eV per atom."]}, "run_times": {"this_calculation": ["LDA single point, 4 runs (2 atoms): from 2 s (6×6×6 k-mesh, spin-polarised) to 2 s (11×11×11 k-mesh, spin-polarised, light settings) on 4 vCPUs, summing to 8 s.", "LDA relaxation, 2 runs (2 atoms): 6 s (13×13×13 k-mesh, 5 steps) and 6 s (17×17×17 k-mesh, 4 steps) on 4 vCPUs.", "LDA single point with band energies (2 atoms, 10×10×10 k-mesh, bands at 177 k-points): 2 s on 4 vCPUs (Intel Xeon).", "Together these used 88 vCPU-seconds."]}}